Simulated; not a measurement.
{"material": "amorphous SiO₂/largely crystalline HfO₂ with an oxide layer of 75% Nb and 25% Lu", "family": "dipole layers between amorphous silica and largely crystalline hafnia", "design": {"dopant": "Lu", "codopant": "Nb", "share": 75}, "added_cations_1e14_per_cm2": {"Lu": 1.81, "Nb": 5.44}, "method": "Learned potentials made this structure. NEP89 quenched the two films, and PET-MAD relaxed them, and then, with every mass set to 25 u, melted the middle of the stack at 5000 K, held it at 3200 K for 4.5 ps, cooled it to 1400 K in 9 ps and then to 100 K, and relaxed it. r²SCAN in our DFT code at 500 eV (PAW, Γ point, dipole correction) then relaxed it for up to 12 steps, towards 0.12 eV/Å. Atoms tagged 0 stayed where the potentials put them, and those tagged 2 moved as one body. The undoped stacks' and crystalline oxides' values were calculated beforehand in our DFT code, with the same PAW files. A threshold shift is the vacuum step of a blank, which is the same stack with a layer of HfO₂, less this stack's.", "check_against_measurements": {"summary": "This method missed its check against measured shifts twice. At first, against the stack with no layer, only three of La, Al, Y, Mg and Sc had the right sign, where four were asked. The blank was brought in after that, and Ti, Ta, Sr and three lanthanides were tried, the last with Y standing in for them in the melt. Differences between layers were then 0.32 V off (root mean square), where 0.25 was allowed and predicting no change gives 0.44. Against the blank, ten of the 11 shifts were too negative, and two of the three measured as positive weren't reproduced. The most negative shift was about twice the largest reported for it, and for the four new elements with negative measured shifts, differences were no better than predicting none. So the check supports a large change's direction, and not its size. Most measured doses are unknown, and two values are inferred from abstracts. The other elements, and the gap, thickness and energy, are unchecked.", "properties": {"threshold shift": {"bar": "missed, with differences between layers 0.32 V off, where 0.25 was allowed and predicting no change gives 0.44, and two of three measured positive shifts not reproduced", "least_change_taken_as_resolved": "0.75 V"}}}, "limits": "There is no silicon channel, gate metal or fixed charge, and the layer was put at the interface by hand. The potentials have no explicit long-range electrostatics. PET-MAD's energies favour large dipoles more than r²SCAN's do, so it probably exaggerates differences between layers. The slab's free faces can set its gap. The melt's height is fixed by an assumed volume for each oxide, which the added thickness mostly repeats.", "zero_of_the_shifts": "The blank only adds HfO₂ to HfO₂, which should shift nothing, yet its vacuum step lies 0.26 ± 0.05 V from that of the stack with no layer, for an unknown cause. So the zero of these shifts is unsure by about that much, and those from the blank were mostly more negative than the measured ones. This layer's mean shift is negative from the blank and positive from the stack with no layer, so the calculation doesn't show which way it moves a threshold.", "cells": 128, "threshold_shift_V": {"mean": -0.07, "standard_error": 0.066}, "added_thickness_angstrom": {"mean": 3.181, "standard_error": 0.02}, "slab_gap_r2SCAN_plus_HSE06_opening_eV": {"mean": 4.147, "standard_error": 0.046}, "energy_per_cation_from_crystalline_oxide_eV": {"mean": 0.034, "standard_error": 0.032}, "single_cells_shifts_V": [-0.61, 1.16, 0.2, -0.86, -0.39, -0.47, -0.26, 0.37, -0.45, -0.06, -0.22, -0.54, 0.37, 0.18, 0.79, -0.84, 0.16, 0.82, 0.8, 0.33, -0.81, 0.7, 0.42, -0.26, -0.37, 1.96, -0.91, -0.96, -0.19, 1.19, -0.1, -0.43, -0.37, -0.59, -1.16, -0.9, 0.85, 0.17, 1.61, 0.88, -0.07, -0.07, -0.29, -0.17, -0.37, -0.21, 1.07, 0.04, 0.54, 0.77, 1.66, -0.23, -0.5, 0.49, 0.25, 0.09, -0.43, 1.78, -0.31, -0.48, 0.79, -0.66, 1.15, -0.05, -0.59, -0.07, 0.91, -0.1, -0.3, 0.4, 0.02, 0.68, 0.55, 0.51, -0.44, -0.02, -1.22, -0.91, -0.71, -0.49, -0.09, -0.42, 1.25, -1.21, 0.05, -1.03, 0.66, -0.33, -0.23, 0.18, -0.62, -0.28, -3.23, 0.2, 0.17, 0.37, -1.72, -0.54, 0.56, -0.89, -0.13, -1.25, 0.54, -0.23, 0.77, -0.45, -0.05, -1.32, -1.12, -0.38, -0.46, -0.05, -0.02, 0.22, 0.56, -1.2, 0.06, 0.25, -0.67, -0.02, 0.79, -0.58, 0.42, -0.43, -1.24, -0.4, 0.19, 0.08], "report": "Means over 128 cells, each ± its standard error. Learned potentials melted, quenched and relaxed them, and r²SCAN relaxed their middles further.\nThreshold shift from the blank: −0.07 ± 0.07 V. Single cells scatter by 0.75 V, with quartiles of −0.47, −0.09 and +0.38 V.\nThat is a dipole of −0.03 ± 0.02 D for each added cation, counted positive where the hafnia's side is positive.\nFrom the stack with no layer, the shift would be +0.19 ± 0.07 V. The check against measurements didn't settle which zero is better. The two zeros give opposite signs here.\nFormal ionic charges on the same atoms, with no electronic screening, would give −0.06 ± 0.34 V from the blank.\nIn 4 of the cells, HSE06 at fixed atoms moves the shift by −0.02 ± 0.04 V. That isn't included.\nNo measured shift was compared for Lu.\nNo measured shift was compared for Nb.\nLu: effective coordination number 5.1, with Lu–O bonds of 2.19 Å. Of its oxygens, 35% also bind Si and 43% Hf. Its depths have a standard deviation of 2.0 Å.\nNb: effective coordination number 4.7, with Nb–O bonds of 1.92 Å. Of its oxygens, 23% also bind Si and 56% Hf. Its depths have a standard deviation of 1.8 Å.\nAgainst the stack with no layer, Si–O–Si bridges change by −0.8 ± 0.2 a cell, and oxygens on just one Si by +1.6 ± 0.4. Against the blank, whose HfO₂ itself opens about two bridges, they change by +1.3 ± 0.2 and −2.5 ± 0.4.\nThickness added to the stack with no layer: +3.18 ± 0.02 Å. The melt was held 3.03 Å taller, by an assumed 41.8 Å³ for each added cation with its oxygen, so this thickness mostly repeats an input.\nGap of the whole slab: 4.15 ± 0.05 eV, against 5.09 in the blank. It is r²SCAN's mean of 3.07 eV, plus the 1.08 eV that HSE06 adds in 4 of the cells.\nIn r²SCAN the highest filled state lies 93% on O, with 33% in the two unmelted outer layers. In r²SCAN the lowest empty state lies 63% on Nb, 32% on O, with 1% in the two unmelted outer layers. A state's shares are as our DFT code divides it among the atoms, and another division would give other shares.\nEnergy to take in a cation from Lu₂O₃ (space group 206, relaxed in r²SCAN in VASP) and Nb₂O₅ (space group 15, relaxed in r²SCAN in VASP): +0.03 ± 0.03 eV. It includes what the fast quench leaves in the glass.\nr²SCAN's root mean square force on the melted atoms was 0.18 eV/Å before it relaxed them. The largest force left in a cell has a median of 0.10 eV/Å, and is at most 1.18.", "run_times": ["melt and quench of 2 cells with the learned potential PET-MAD, 64 runs (170 atoms): 2,197 to 5,024 s each on 4 vCPUs (AMD EPYC, Intel Xeon).", "r²SCAN relaxation in our DFT code, 128 runs (170 atoms): 110 to 1,292 s each on 16 vCPUs (AMD EPYC, Intel Xeon).", "HSE06 single point in our DFT code, 4 runs (170 atoms): 473 to 808 s each on 16 vCPUs (AMD EPYC, Intel Xeon)."]}